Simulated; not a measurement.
{"formula": "Zn3P2S8", "space_group": "P-4n2", "property": "relaxed structure and ground state", "method": {"name": "r²SCAN0", "program": "dft", "in_general": "The crystal is relaxed with density functional theory in a plane-wave PAW code, using r²SCAN0, a hybrid of r²SCAN with a quarter of exact exchange, with spin. DFT starts from a learned potential's guess (PET-MAD or PET-OMat) where that lies near the starting structure, and from the starting structure too where the guess goes far. A few collinear magnetic orders are tried wherever a moment survives, and the relaxation keeps the starting symmetry unless such an order lowers it. All this is at 0 K, for perfectly ordered crystals, without zero-point energy, spin–orbit coupling, a Hubbard U or long-range dispersion forces. Here r²SCAN relaxes each crystal first and searches its magnetic orders. r²SCAN0 then relaxes it again on a coarser k-mesh, and its energy is corrected to the usual mesh by the change that r²SCAN shows between the two. In HSE06, where we tested it, that leaves an error of about 2 meV per atom in an insulator, and up to 20 in a metal. Where both functionals give a crystal no moments and a gap of over 0.15 eV, and r²SCAN shows that the coarser mesh displaces its structure, that is corrected in the same way.", "caveats": ["r²SCAN0 is meant for wide gaps. In our tests, those that it put under 5 eV were 0.8 eV too wide on average."]}, "values": {"volume_Å3_per_atom": 21.45, "density_g_per_cm3": 3.06, "formation_energy_eV_per_atom": -0.646, "band_gap_eV": 4.47, "least_direct_gap_eV": 4.47, "magnetic_order": "none"}, "structure": {"cell": {"a": 7.842, "c": 9.07}, "sites": [["Zn", "2a", 0, 0, 0], ["Zn", "4h", 0, 0.5, 0.017], ["P", "4f", 0.2431, 0.2569, 0.25], ["S", "8i", 0.0256, 0.7481, 0.8626], ["S", "8i", 0.0328, 0.2368, 0.3739]], "relaxed_in": "r²SCAN0", "starting_structure": "a measured one from the Crystallography Open Database", "before_relaxation": {"space_group": "P-4n2", "cell": {"a": 7.823, "c": 9.053}, "sites": [["Zn", "2a", 0, 0, 0], ["Zn", "4h", 0, 0.5, 0.0191], ["P", "4f", 0.2446, 0.2554, 0.25], ["S", "8i", 0.0216, 0.747, 0.8615], ["S", "8i", 0.0325, 0.234, 0.374]]}}, "measured": ["Measured at an unlisted temperature: a = 7.823 Å and c = 9.053 Å (Jörgens et al., Zeitschrift für anorganische und allgemeine Chemie 628, 1765, 2002; COD 1531661). The relaxed volume is 0.7% larger. In the measured cell, the relaxed fractional coordinates put every atom within 0.04 Å of its measured place."], "notes_on_the_results": {"notes": ["Relaxed Zn₃P₂S₈: space group P-4n2, 26 atoms in the primitive cell, 21.45 Å³ per atom, 3.06 g/cm³", "Neighbours: Zn1 has 4 S at 2.34 Å [ZnS₄ tetrahedron, angles 106 to 116°]. Zn2 has 4 S (2 at 2.30 and 2 at 2.41 Å) [ZnS₄ tetrahedron, angles 104 to 129°]. P has 4 S (2 at 2.00 and 2 at 2.08 Å). S1 has 1 P at 2.08 Å and 2 Zn at 2.34 and 2.41 Å. S2 has 1 P at 2.00 Å and 1 Zn at 2.30 Å (P–S–Zn 105°). The shortest Zn–Zn distance is 3.92 Å.", "Formation energy: −0.646 eV per atom, from hcp Zn (space group P6_3/mmc), black P (space group Cmce; measured enthalpies usually start from red P or else from white P, which lies higher) and orthorhombic S₈ (space group Fddd).", "Magnetism: no moments.", "r²SCAN had relaxed the crystal to 21.47 Å³ per atom.", "Band gap (r²SCAN0): 4.47 eV, direct, at Γ. On this structure r²SCAN's gap is 2.80 eV, and direct. r²SCAN0 is meant for wide gaps. In our tests, those that it put under 5 eV were 0.8 eV too wide on average."]}, "run_times": {"this_calculation": ["The learned potential PET-MAD, first guess at the structure, which DFT may not use (26 atoms): 10 s on 4 vCPUs (AMD EPYC).", "r²SCAN single point, 4 runs (26 atoms): from 8 s (8 k-points) to 33 s (3×3×3 k-mesh, spin-polarised) on 4 vCPUs (AMD EPYC), summing to 89 s.", "r²SCAN relaxation (26 atoms, 3×3×3 k-mesh, 5 steps): 11 s on 16 vCPUs (AMD EPYC).", "r²SCAN0 relaxation (26 atoms, 8 k-points, 6 steps): 57 s on 16 vCPUs (AMD EPYC).", "r²SCAN single point with band energies (26 atoms, 3×3×3 k-mesh, bands at 29 k-points): 17 s on 16 vCPUs (AMD EPYC).", "r²SCAN single point with band energies (26 atoms, 3×3×3 k-mesh, bands at 3 k-points): 12 s on 4 vCPUs (AMD EPYC).", "r²SCAN0 single point with band energies (26 atoms, 3×3×3 k-mesh, bands at 1 k-point): 48 s on 16 vCPUs (AMD EPYC).", "Together these used 43 vCPU-minutes."]}}